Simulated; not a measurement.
{"material": "amorphous Si₀.₆Al₀.₄O₁.₈ on monolayer MoS₂", "family": "amorphous insulators on monolayer channels", "design": {"channel": "MoS2", "host": "Si", "guest": "Al", "share": 0.4, "nitrogen": 0}, "what": "one cell of amorphous Si₀.₆Al₀.₄O₁.₈", "formula": "Al16O72Si24", "method": "Quenched from the melt with the learned potential PET-MAD, which also gave the vibrations, and relaxed with its cell in r²SCAN (our DFT code). The gap with vibrations is from one snapshot, so its difference from the gap at rest is noisy. A gap is at Γ. It passes over one filled level for every 20 anions, and up to as many empty ones that are spread over fewer than ten atoms. The optical permittivity is from r²SCAN in VASP.", "check_against_measurements": {"summary": "This method failed its check, against 20 barriers for holes by photoemission on MoS₂ and WS₂ of one or more layers. A change of insulator was 1.31 eV off (root mean square), where 0.5 was allowed and predicting no change gives 1.28. The values were 1.0 eV off, and the worst, one each of TiO₂ and ZnO, 2.5 eV. Three changes of channel on silica were 0.95 eV off, against 0.57. Six conduction edges by internal photoemission were from 0.4 eV too low to 1.4 eV too high. These figures are from before hydrogen was tethered to the anions in the melt. The channel's gap, which the barrier for electrons subtracts, is unchecked, as are the density, the permittivity and the bonds.", "properties": {}}, "caveats": ["By our own rule, a cell is partly crystallised if its cations' strongest Bragg peak is over half a perfect crystal's. Glassy ones have 0.15 to 0.4 of it, and some lie between.", "The hybrid's gaps of these glasses can miss those of real films by about 2 eV either way. Silica's is 9.9 eV against a measured 8.9 (Afanas'ev and Stesmans, 2000)."], "quench_ps": 13.8, "partly_crystallised": false, "density_g_cm3": 2.305, "optical_permittivity_zz": 2.22, "gap_ev": {"r2scan": 4.303, "hse06": 5.413, "dielectric_dependent_pbe0": 8.225, "dielectric_dependent_pbe0_with_vibrations": 8.105}, "cations": {"Al": {"anions_around": 4.062, "median_bond_angstrom": 1.756}, "Si": {"anions_around": 4.0, "median_bond_angstrom": 1.62}}, "largest_force_left_ev_angstrom": 0.025, "structure_from_learned_potential": {"lattice_angstrom": [[11.758, 0.0, 0.0], [0.0, 11.758, 0.0], [0.0, 0.0, 11.758]], "sites_fractional": [["O", 0.7604, 0.2823, 0.3193], ["Al", 0.2927, 0.5798, 0.9938], ["Al", 0.6971, 0.7495, 0.0167], ["Al", 0.066, 0.4855, 0.0468], ["Si", 0.5558, 0.9227, 0.011], ["O", 0.2011, 0.1623, 0.132], ["O", 0.3192, 0.1589, 0.3468], ["O", 0.5846, 0.0439, 0.9655], ["Si", 0.8278, 0.8047, 0.6665], ["O", 0.2144, 0.5858, 0.3357], ["O", 0.2732, 0.8604, 0.6325], ["Si", 0.1526, 0.3599, 0.6772], ["Al", 0.519, 0.5849, 0.1406], ["O", 0.2047, 0.5291, 0.0977], ["O", 0.3988, 0.0618, 0.1428], ["O", 0.3162, 0.8759, 0.2389], ["O", 0.5315, 0.8441, 0.3027], ["O", 0.4328, 0.6329, 0.9952], ["O", 0.839, 0.4833, 0.3436], ["Al", 0.6639, 0.1619, 0.0077], ["Si", 0.4041, 0.856, 0.3457], ["Si", 0.5914, 0.6853, 0.6752], ["Al", 0.9807, 0.7514, 0.4527], ["Al", 0.6469, 0.8092, 0.2296], ["O", 0.8297, 0.9393, 0.6254], ["O", 0.197, 0.0086, 0.4739], ["Si", 0.932, 0.2313, 0.59], ["O", 0.2162, 0.9343, 0.051], ["O", 0.4039, 0.2984, 0.1427], ["Al", 0.7227, 0.1664, 0.2452], ["O", 0.0551, 0.9269, 0.6255], ["Si", 0.3956, 0.846, 0.6964], ["O", 0.7373, 0.21, 0.8824], ["O", 0.7021, 0.7664, 0.6974], ["O", 0.7944, 0.1194, 0.107], ["O", 0.7507, 0.6243, 0.9544], ["Si", 0.8704, 0.6428, 0.0166], ["O", 0.9533, 0.1101, 0.5217], ["Si", 0.9275, 0.0818, 0.1317], ["O", 0.2199, 0.5715, 0.8735], ["Si", 0.3356, 0.9447, 0.1224], ["O", 0.0706, 0.8988, 0.8817], ["Si", 0.8354, 0.9443, 0.3206], ["Si", 0.5293, 0.3206, 0.0972], ["O", 0.8587, 0.7915, 0.0076], ["O", 0.3614, 0.1322, 0.5681], ["O", 0.8486, 0.1886, 0.6922], ["O", 0.5325, 0.1948, 0.749], ["Si", 0.7886, 0.3737, 0.415], ["Si", 0.1111, 0.2594, 0.1525], ["O", 0.9083, 0.8098, 0.7828], ["O", 0.1292, 0.7081, 0.7262], ["O", 0.4035, 0.9633, 0.4311], ["O", 0.1882, 0.3141, 0.8022], ["O", 0.6148, 0.2157, 0.1491], ["Si", 0.8543, 0.1562, 0.8269], ["O", 0.251, 0.3651, 0.5849], ["O", 0.3973, 0.5223, 0.443], ["O", 0.6744, 0.3942, 0.7279], ["O", 0.3773, 0.7809, 0.8223], ["O", 0.0506, 0.2747, 0.6375], ["O", 0.6809, 0.4017, 0.4943], ["O", 0.8476, 0.0216, 0.8585], ["O", 0.9878, 0.1983, 0.1707], ["O", 0.6253, 0.6882, 0.1405], ["O", 0.8491, 0.6188, 0.152], ["O", 0.3603, 0.7424, 0.4076], ["Al", 0.1653, 0.4885, 0.2456], ["Si", 0.1765, 0.8915, 0.5403], ["Si", 0.3216, 0.0745, 0.4518], ["O", 0.3084, 0.5779, 0.6655], ["O", 0.1025, 0.4889, 0.6995], ["O", 0.9824, 0.5803, 0.9729], ["O", 0.8991, 0.7327, 0.5756], ["O", 0.9289, 0.9854, 0.2285], ["O", 0.5471, 0.6345, 0.7979], ["Al", 0.0561, 0.8257, 0.7497], ["Si", 0.478, 0.7124, 0.8846], ["Si", 0.9384, 0.9807, 0.5539], ["Si", 0.1251, 0.9961, 0.9712], ["O", 0.0188, 0.5006, 0.1964], ["O", 0.0927, 0.3354, 0.0291], ["O", 0.629, 0.5816, 0.5985], ["O", 0.9939, 0.011, 0.0299], ["O", 0.5816, 0.8038, 0.9265], ["O", 0.1646, 0.1067, 0.9084], ["O", 0.8844, 0.3231, 0.5018], ["O", 0.4904, 0.7692, 0.6306], ["O", 0.4304, 0.8786, 0.0433], ["O", 0.1591, 0.3423, 0.2486], ["Al", 0.4446, 0.108, 0.6827], ["Al", 0.359, 0.4668, 0.5744], ["Al", 0.1048, 0.2424, 0.896], ["Si", 0.3478, 0.613, 0.3573], ["O", 0.7761, 0.8251, 0.2958], ["O", 0.5658, 0.4497, 0.1186], ["O", 0.1214, 0.7895, 0.4724], ["O", 0.9607, 0.2183, 0.8828], ["O", 0.6614, 0.887, 0.0964], ["O", 0.9636, 0.6658, 0.3391], ["Al", 0.9136, 0.9024, 0.9142], ["Al", 0.3333, 0.1807, 0.2018], ["O", 0.5657, 0.2879, 0.9646], ["O", 0.4437, 0.9688, 0.726], ["Al", 0.6181, 0.2894, 0.8146], ["Si", 0.1928, 0.5875, 0.7362], ["Si", 0.6161, 0.4414, 0.6115], ["Si", 0.9122, 0.5669, 0.2635], ["O", 0.7445, 0.0457, 0.3308], ["O", 0.4858, 0.408, 0.6194], ["O", 0.9246, 0.9097, 0.4312], ["O", 0.4103, 0.6084, 0.2322]]}, "structure_after_r2scan": {"lattice_angstrom": [[11.891, -0.114, -0.027], [-0.114, 11.715, 0.307], [-0.027, 0.307, 11.684]], "sites_fractional": [["O", 0.7466, 0.291, 0.3168], ["Al", 0.2935, 0.5702, 0.9997], ["Al", 0.6962, 0.7444, 0.027], ["Al", 0.0605, 0.4876, 0.0541], ["Si", 0.5561, 0.916, 0.013], ["O", 0.196, 0.1689, 0.1277], ["O", 0.3302, 0.1564, 0.3308], ["O", 0.5857, 0.04, 0.9662], ["Si", 0.8318, 0.8044, 0.6645], ["O", 0.2158, 0.5705, 0.3442], ["O", 0.2796, 0.8642, 0.6308], ["Si", 0.1482, 0.3698, 0.6811], ["Al", 0.5182, 0.5751, 0.1448], ["O", 0.201, 0.522, 0.1037], ["O", 0.3909, 0.0621, 0.1234], ["O", 0.3085, 0.8741, 0.2341], ["O", 0.5223, 0.8483, 0.2918], ["O", 0.4341, 0.6238, 0.9969], ["O", 0.8343, 0.4907, 0.3462], ["Al", 0.6636, 0.1592, 0.0059], ["Si", 0.3978, 0.8509, 0.3396], ["Si", 0.5932, 0.6888, 0.6733], ["Al", 0.9874, 0.7579, 0.4542], ["Al", 0.6412, 0.8018, 0.2386], ["O", 0.8357, 0.941, 0.6214], ["O", 0.2034, 0.0228, 0.4779], ["Si", 0.9328, 0.2355, 0.5879], ["O", 0.2142, 0.9307, 0.0419], ["O", 0.4045, 0.2982, 0.1234], ["Al", 0.726, 0.1725, 0.2429], ["O", 0.0598, 0.9291, 0.6244], ["Si", 0.401, 0.8472, 0.6938], ["O", 0.7372, 0.2093, 0.8795], ["O", 0.706, 0.7666, 0.6941], ["O", 0.7935, 0.122, 0.1041], ["O", 0.7477, 0.6222, 0.9651], ["Si", 0.8696, 0.6458, 0.0187], ["O", 0.9618, 0.1171, 0.5236], ["Si", 0.9217, 0.072, 0.1284], ["O", 0.2216, 0.5679, 0.8781], ["Si", 0.3326, 0.9411, 0.1128], ["O", 0.0661, 0.9027, 0.8788], ["Si", 0.8293, 0.9409, 0.325], ["Si", 0.5326, 0.3185, 0.0876], ["O", 0.856, 0.7924, 0.005], ["O", 0.3884, 0.1328, 0.5495], ["O", 0.85, 0.1897, 0.6908], ["O", 0.5471, 0.193, 0.7393], ["Si", 0.7791, 0.3772, 0.4136], ["Si", 0.1019, 0.2542, 0.1606], ["O", 0.91, 0.8077, 0.7825], ["O", 0.1373, 0.7149, 0.7323], ["O", 0.3954, 0.9535, 0.4261], ["O", 0.1744, 0.3285, 0.812], ["O", 0.6142, 0.2119, 0.145], ["Si", 0.8518, 0.1567, 0.8271], ["O", 0.2537, 0.3672, 0.5986], ["O", 0.4024, 0.5153, 0.4507], ["O", 0.6848, 0.4009, 0.7247], ["O", 0.3828, 0.777, 0.8211], ["O", 0.0461, 0.2895, 0.6347], ["O", 0.6741, 0.4075, 0.4924], ["O", 0.843, 0.0203, 0.8569], ["O", 0.9858, 0.1795, 0.182], ["O", 0.6237, 0.6796, 0.1536], ["O", 0.8535, 0.6298, 0.1571], ["O", 0.3613, 0.731, 0.4014], ["Al", 0.1602, 0.4799, 0.2536], ["Si", 0.1811, 0.8999, 0.5416], ["Si", 0.3313, 0.0745, 0.4426], ["O", 0.3131, 0.5822, 0.671], ["O", 0.1051, 0.5013, 0.6923], ["O", 0.9792, 0.584, 0.9765], ["O", 0.9044, 0.7357, 0.5768], ["O", 0.9116, 0.9626, 0.2163], ["O", 0.551, 0.6343, 0.7989], ["Al", 0.0567, 0.8252, 0.7522], ["Si", 0.4816, 0.707, 0.885], ["Si", 0.945, 0.9849, 0.5509], ["Si", 0.1204, 0.9971, 0.9676], ["O", 0.0169, 0.5054, 0.205], ["O", 0.0761, 0.3366, 0.0381], ["O", 0.6266, 0.5895, 0.5936], ["O", 0.9926, 0.0097, 0.0282], ["O", 0.5815, 0.7987, 0.9319], ["O", 0.1584, 0.113, 0.906], ["O", 0.8757, 0.322, 0.4967], ["O", 0.4941, 0.7743, 0.6278], ["O", 0.4297, 0.8733, 0.0441], ["O", 0.1433, 0.3335, 0.2593], ["Al", 0.4623, 0.1076, 0.6711], ["Al", 0.3628, 0.4687, 0.5882], ["Al", 0.0959, 0.247, 0.9055], ["Si", 0.3483, 0.601, 0.3589], ["O", 0.7601, 0.8234, 0.3202], ["O", 0.5705, 0.4455, 0.1157], ["O", 0.1263, 0.8012, 0.4712], ["O", 0.9551, 0.217, 0.888], ["O", 0.6615, 0.8795, 0.1002], ["O", 0.9688, 0.6706, 0.345], ["Al", 0.912, 0.902, 0.9094], ["Al", 0.3329, 0.1784, 0.184], ["O", 0.5694, 0.2892, 0.9563], ["O", 0.4513, 0.969, 0.7231], ["Al", 0.6232, 0.2912, 0.8084], ["Si", 0.1975, 0.5926, 0.7391], ["Si", 0.6175, 0.4482, 0.6114], ["Si", 0.9152, 0.5746, 0.2699], ["O", 0.754, 0.0521, 0.3332], ["O", 0.4895, 0.4129, 0.6362], ["O", 0.93, 0.9169, 0.429], ["O", 0.4067, 0.5927, 0.2318]]}, "run_times": ["r²SCAN and HSE06 on the channel in our DFT code, 2 runs (3 to 12 atoms): 8 to 30 s each on 16 vCPUs (AMD EPYC, Intel Xeon).", "melt, quench and vibrations of the glass with PET-MAD, 6 runs (112 atoms): 2,626 to 3,510 s each on 4 vCPUs (AMD EPYC).", "r²SCAN relaxation of the glass in our DFT code, 6 runs (112 atoms): 91 to 248 s each on 16 vCPUs (AMD EPYC, Intel Xeon).", "levels of the glass in our DFT code, once with HSE06 and twice with dielectric-dependent PBE0, 6 runs (112 atoms): 170 to 353 s each on 16 vCPUs (AMD EPYC, Intel Xeon).", "melt and quench of the film with PET-MAD, 16 runs (138 atoms): 815 to 1,371 s each on 4 vCPUs (Intel Xeon).", "relaxation of the sheet on the film with PET-MAD and D3, 16 runs (174 atoms): 247 to 867 s each on 4 vCPUs (AMD EPYC, Intel Xeon).", "r²SCAN+rVV10 relaxation of the stack in our DFT code, 16 runs (174 atoms): 50 to 108 s each on 16 vCPUs (AMD EPYC, Intel Xeon)."]}